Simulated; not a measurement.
{"formula": "I2O5", "space_group": "P2_1/c", "property": "large polarons", "method": {"name": "r²SCAN, by Fröhlich's model and Feynman's solution of it, from the band masses, the Born charges and the vibrations at Γ", "program": "dft", "known_error": "In our tests on six simple semiconductors and halides, the electrons' coupling lay within 20% of the value that follows from measurements in five (listed by Devreese, arXiv:cond-mat/0004497) and was half of it in CuCl (whose measured phonon we took from memory), and holes, edges of d or f bands and compounds of Pb, Bi or Po weren't tested."}, "notes": ["Spin–orbit coupling is left out. Where an edge is made of the levels of I, other than s levels, it can change that carrier's mass severalfold, and the other values change with the mass.", "Masses are in electron masses, at the polar phonons' energy from each band edge, and α is the Fröhlich coupling. The model leaves out short-range forces, which can trap a carrier whatever its α.", "Here k is in the reciprocal vectors of the cell that is given.", "The remaining notes are on the crystal's structure and ground state.", "The gap in r²SCAN is typically 20 to 30% too narrow, by our tests."], "caution": "Some of these results are doubtful; see the notes after them.", "values": {"electron_frohlich_coupling": 3.04, "electron_polaron_binding_meV": 151, "electron_polaron_mass_m_e": 1.7, "hole_frohlich_coupling": null, "hole_polaron_binding_meV": null, "hole_polaron_mass_m_e": null, "mean_longitudinal_polar_phonon_meV": 48}, "structure": {"cell": {"a": 11.034, "b": 5.068, "c": 8.237, "beta": 107.25}, "sites": [["I", "4e", 0.126, 0.1188, 0.2157], ["I", "4e", 0.3739, 0.6783, 0.1589], ["O", "4e", 0.0145, 0.6544, 0.6545], ["O", "4e", 0.1958, 0.0367, 0.4341], ["O", "4e", 0.2497, 0.5305, 0.6209], ["O", "4e", 0.3095, 0.0066, 0.7968], ["O", "4e", 0.4897, 0.6429, 0.8339]], "relaxed_in": "r²SCAN", "starting_structure": "a calculated one from the Materials Project"}, "ground_state": {"method": "r²SCAN", "program": "dft", "energy_above_hull_meV_per_atom": 0, "magnetic_order": "none"}, "notes_on_the_results": {"notes": ["ε∞ is 4.63 and ε₀ is 30.2, and 1/ε∞ − 1/ε₀, as a mean over directions, is 0.177. The longitudinal polar modes that screen most lie between 16 and 104 meV. One mean stands for them only roughly.", "Electrons, at a point near k = (0.24, 0, −0.41): the conductivity mass is 0.85, and α uses ⟨√m⟩² = 0.91. Summed over the polar modes, α is 3.04, and with a mean phonon of 48 meV the length √(ħ/2mω) is 9.4 Å. The polaron is bound by 151 meV, and its mass is 1.7.", "Holes, at a point near k = (0, 0.17, 0): the conductivity mass is 2.7, and α uses ⟨√m⟩² = 2.9. Summed over the polar modes, α is 5.49, and with a mean phonon of 47 meV the length √(ħ/2mω) is 5.2 Å. The polaron is bound by 282 meV, and its mass is 17. With the band's anisotropy, the coupling is taken to add to the polaron's mass as α = 5.88 would in a round band. By direction and band, the masses run from about 1.6 to 5.3 or more, so one mass stands for them only roughly. The polaron's mass is unsure, since at so strong a coupling it rises steeply with any error in α, and the carrier may trap itself. None of these numbers for the holes counts as a value, since in r²SCAN another valley at a point near k = (0.3, 0.32, −0.53), or a flat stretch of the band, lies within 0.05 eV of their edge, and the model leaves that out."]}, "run_times": {"this_property": ["r²SCAN DFPT Γ-point phonons, permittivity and Born charges with their ground state (28 atoms, 24 k-points, further k-points of its own for the field's response): 2.4 min on 16 vCPUs (Intel Xeon).", "r²SCAN DFPT Γ-point phonons with their ground state (28 atoms, 96 k-points): 5.8 min on 16 vCPUs (Intel Xeon).", "r²SCAN single point with band energies, 5 runs (28 atoms, 24 k-points): from 12 s (bands at 15 k-points) to 48 s (bands at 197 k-points) on 16 vCPUs (Intel Xeon), summing to 2.2 min.", "r²SCAN single point with band energies, 2 runs (28 atoms, 24 k-points, bands at 1 k-point): 18 to 19 s each on 4 vCPUs (Intel Xeon).", "Together these used 2.8 vCPU-hours."]}}